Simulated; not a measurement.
{"formula": "La2TiVO6", "space_group": "P2_1/c", "property": "band gap", "method": {"name": "HSE06, without phonons or spin–orbit coupling", "program": "dft", "known_error": "In our tests on seven magnetic oxides of Ti or V, HSE06's gap was 0.9 to 2.2 eV wider than the measured one."}, "notes": ["HSE06 can hold up moments and open a false gap in a compound that is really a metal, as many with one d electron or a mixed valence are.", "Coordinates of k are in the reciprocal axes of the conventional cell.", "The remaining notes are on the crystal's structure and ground state.", "r²SCAN+U can choose the wrong magnetic order, or give one to a crystal that really has none."], "caution": "The crystal's structure or ground state is in some doubt; see the notes after the results.", "structure": {"cell": {"a": 5.577, "b": 5.636, "c": 9.668, "beta": 125.15}, "sites": [["La", "4e", 0.2431, 0.0389, 0.7506], ["Ti", "2a", 0, 0, 0], ["V", "2d", 0.5, 0, 0.5], ["O", "4e", 0.1579, 0.2184, 0.4562], ["O", "4e", 0.2396, 0.7032, 0.4586], ["O", "4e", 0.3223, 0.0203, 0.2419]], "relaxed_in": "r²SCAN+U (U = 1.4 eV on Ti and 1 eV on V)", "starting_structure": "a calculated one from the Alexandria database"}, "values": {"band_gap_eV": 1.73, "gap_type": "indirect", "valence_top_at": "zone-boundary point k = (0.5, 0.5, 0)", "conduction_bottom_at": "Γ", "least_direct_gap_eV": 1.82, "least_direct_gap_at": "zone-boundary point k = (0.5, 0, 0)", "sizes_of_the_largest_moments_within_atomic_spheres_μB": {"V": 2.08}}, "ground_state": {"method": "r²SCAN+U", "program": "dft", "energy_above_hull_meV_per_atom": 0, "band_gap_eV": 1.03, "magnetic_order": "antiferromagnetic"}, "notes_on_the_results": {"notes": ["The remaining notes are on the crystal's structure and ground state.", "The lowest calculated mixture of competing phases rests on the fitted energy of V, with which that metal's compounds are usually off by 0.1 eV for each of its atoms, and seldom by over 0.3. Alloys and other metal-rich compounds of V are left out in r²SCAN+U, and one of them might lower the mixture."]}, "run_times": {"this_property": ["HSE06 single point with band energies (20 atoms, 36 k-points, bands at 7 k-points, spin-polarised): 91 s on 16 vCPUs (AMD EPYC)."]}}